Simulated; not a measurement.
{"formula": "La3N2Se", "space_group": "P-3m1", "property": "electric field gradients and quadrupole couplings", "method": {"name": "r²SCAN", "program": "dft", "known_error": "In our tests on 74 crystals, 83 quadrupole couplings of various elements lay typically 10% from the measured ones, and within 25% four times in five, though small ones can be far off."}, "notes": ["The gradients are for atoms at rest. Vzz is the tensor's principal value of largest size. A coupling is the size of eQVzz/h, for the isotope's tabulated quadrupole moment Q (Stone, IAEA, INDC(NDS)-0833, 2021). A site's number counts its element's sites in the structure's order."], "caution": "Some of these results are doubtful; see the notes after them.", "values": {"sites": {"La1": {"Vzz_1e21_V_per_m2": 0.99, "asymmetry": 0.0, "isotope": "139La", "quadrupole_coupling_size_MHz": 4.95, "highest_NQR_line_MHz": 1.06}, "La2": {"Vzz_1e21_V_per_m2": 1.45, "asymmetry": 0.0, "isotope": "139La", "quadrupole_coupling_size_MHz": 7.23, "highest_NQR_line_MHz": 1.55}, "N": {"Vzz_1e21_V_per_m2": 0.44, "asymmetry": 0.0, "Vzz_axis": "along c", "isotope": "14N", "quadrupole_coupling_size_MHz": 0.215, "highest_NQR_line_MHz": 0.161}, "Se": {"Vzz_1e21_V_per_m2": 3.12, "asymmetry": 0.0}}}, "structure": {"cell": {"a": 3.858, "c": 10.005}, "sites": [["La", "1a", 0, 0, 0], ["La", "2d", "1/3", "2/3", 0.2892], ["N", "2d", "1/3", "2/3", 0.8409], ["Se", "1b", 0, 0, 0.5]], "relaxed_in": "r²SCAN", "starting_structure": "a calculated one from the Open Quantum Materials Database"}, "ground_state": {"method": "r²SCAN", "program": "dft", "energy_above_hull_meV_per_atom": 0, "magnetic_order": "none"}, "notes_on_the_results": {"notes": ["By Löwdin's projections, N's p orbital along the axis of Vzz holds 1.37 electrons, and the two across it 1.38 each on average. These counts move charge from anions to cations, so they compare only between sites with like neighbours, and to about 0.03 electron. In our tests an imbalance of under 0.2 electron followed the gradient poorly.", "At La1, La2 and Se, a coarser mesh of k-points may change the gradient by up to a quarter, or by 0.04 × 10²¹ V/m² where it is small."]}, "run_times": {"this_property": ["r²SCAN single point with electric field gradients (6 atoms, 3,087 k-points): 9 s on 16 vCPUs (AMD EPYC).", "r²SCAN single point with electric field gradients (6 atoms, 2,023 k-points): 21 s on 4 vCPUs (AMD EPYC).", "r²SCAN single point (6 atoms, 845 k-points): 15 s on 4 vCPUs (AMD EPYC).", "Together these used 4.8 vCPU-minutes."]}}